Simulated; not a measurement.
{"formula": "Na2UO2(BO3)", "space_group": "Cmcm", "property": "infrared spectrum", "method": {"name": "r²SCAN+U (U = 1 eV on uranium), from the harmonic vibrations at Γ and the Born charges, with those charges from Berry phases, and with the electronic permittivity in HSE06", "program": "dft", "known_error": "In our tests of r²SCAN on 200 measured infrared and Raman lines of 41 crystals, half of the frequencies were within 1.6% and nine in ten within 7%, soft ones worst, but no intensity was compared with a measurement; none of those tests was on a magnet."}, "notes": ["In our tests HSE06's electronic permittivity was 5% below the measured one in MnO, and 7 to 25% below PBEsol+U's in four oxides.", "By symmetry, the optical modes are 8Ag + 8B1g + 4B2g + 7B3g, seen in Raman spectra alone; 7B1u + 8B2u + 6B3u, seen in infrared spectra alone; and 3Au, seen in neither.", "Only a few kinds of bond are examined in naming a mode's motion, so it may also stretch others.", "The lines are at their harmonic, transverse frequencies. Stability away from Γ wasn't calculated. Intensities are areas, averaged over directions and for a mole of the formula as it's written. A relative one has the largest as 100, and is null where symmetry forbids the line. Brackets give the direction of the field that is absorbed. Only the main shares of the kinetic energy are given.", "The values leave out spin–orbit coupling.", "The remaining notes are on the crystal's structure and ground state.", "The ground state's moments on uranium are the spins alone, without the orbital moments that spin–orbit coupling brings. The real moments on uranium, and their order, may be quite different, or they may vanish.", "In our tests on UO₂, CeO₂ and CeF₃, the gap in r²SCAN+U was about 1 to 3 eV too narrow (against the measured gaps in Chen and Kaltsoyannis, J. Phys. Chem. C 126, 11426, 2022; Lukens et al., Chemical Science, 2023; and Itoh et al., Journal of Luminescence, 2009).", "With spin–orbit coupling a gap in r²SCAN+U is usually too narrow, so it needn't be nearer the real one than the gap without.", "r²SCAN+U can choose the wrong magnetic order, or give one to a crystal that really has none."], "caution": "Some of these results are doubtful; see the notes after them.", "values": {"infrared_active_lines": 21, "strongest_line_cm-1": 1317, "its_intensity_km_per_mol": 2172, "total_intensity_km_per_mol": 7372, "highest_polar_longitudinal_frequency_cm-1": 1440, "lines": [{"frequency_cm-1": 46, "symmetry": "B1u (∥ c)", "relative_intensity": 1, "raman_active": false, "kinetic_energy": "Na 96%"}, {"frequency_cm-1": 67, "symmetry": "B1g", "relative_intensity": null, "raman_active": true, "kinetic_energy": "U 47%, Na 32%, O 22%"}, {"frequency_cm-1": 69, "symmetry": "Au", "relative_intensity": null, "raman_active": false, "kinetic_energy": "O 68%, Na 32%"}, {"frequency_cm-1": 82, "symmetry": "B2g", "relative_intensity": null, "raman_active": true, "kinetic_energy": "Na 62%, O 38%"}, {"frequency_cm-1": 84, "symmetry": "Ag", "relative_intensity": null, "raman_active": true, "kinetic_energy": "U 72%, O 17%"}, {"frequency_cm-1": 84, "symmetry": "B2g", "relative_intensity": null, "raman_active": true, "kinetic_energy": "Na 52%, O 48%"}, {"frequency_cm-1": 94, "symmetry": "B2u (∥ b)", "relative_intensity": 7, "raman_active": false, "kinetic_energy": "Na 87%"}, {"frequency_cm-1": 116, "symmetry": "B3u (∥ a)", "relative_intensity": 2, "raman_active": false, "kinetic_energy": "O 73%, Na 25%"}, {"frequency_cm-1": 118, "symmetry": "B3g", "relative_intensity": null, "raman_active": true, "kinetic_energy": "U 78%"}, {"frequency_cm-1": 121, "symmetry": "B1g", "relative_intensity": null, "raman_active": true, "kinetic_energy": "Na 52%, O 36%"}, {"frequency_cm-1": 122, "symmetry": "B1g", "relative_intensity": null, "raman_active": true, "kinetic_energy": "O 64%, U 27%"}, {"frequency_cm-1": 158, "symmetry": "B3g", "relative_intensity": null, "raman_active": true, "kinetic_energy": "Na 56%, O 34%"}, {"frequency_cm-1": 169, "symmetry": "B1u (∥ c)", "relative_intensity": 0, "raman_active": false, "kinetic_energy": "Na 72%, U 22%"}, {"frequency_cm-1": 175, "symmetry": "B1g", "relative_intensity": null, "raman_active": true, "kinetic_energy": "O 74%, B 16%", "motion": "shifts BO₃ groups"}, {"frequency_cm-1": 180, "symmetry": "B3u (∥ a)", "relative_intensity": 6, "raman_active": false, "kinetic_energy": "O 55%, Na 39%"}, {"frequency_cm-1": 189, "symmetry": "Au", "relative_intensity": null, "raman_active": false, "kinetic_energy": "Na 68%, O 32%"}, {"frequency_cm-1": 189, "symmetry": "Ag", "relative_intensity": null, "raman_active": true, "kinetic_energy": "Na 88%"}, {"frequency_cm-1": 194, "symmetry": "B3g", "relative_intensity": null, "raman_active": true, "kinetic_energy": "O 63%, Na 35%", "motion": "turns BO₃ groups"}, {"frequency_cm-1": 205, "symmetry": "B2u (∥ b)", "relative_intensity": 1, "raman_active": false, "kinetic_energy": "Na 53%, O 37%"}, {"frequency_cm-1": 210, "symmetry": "B2g", "relative_intensity": null, "raman_active": true, "kinetic_energy": "Na 75%, O 25%"}, {"frequency_cm-1": 218, "symmetry": "B1g", "relative_intensity": null, "raman_active": true, "kinetic_energy": "Na 91%"}, {"frequency_cm-1": 218, "symmetry": "B3u (∥ a)", "relative_intensity": 0, "raman_active": false, "kinetic_energy": "O 45%, Na 23%, U 22%"}, {"frequency_cm-1": 224, "symmetry": "B1u (∥ c)", "relative_intensity": 7, "raman_active": false, "kinetic_energy": "O 87%"}, {"frequency_cm-1": 249, "symmetry": "Ag", "relative_intensity": null, "raman_active": true, "kinetic_energy": "O 85%"}, {"frequency_cm-1": 255, "symmetry": "B2u (∥ b)", "relative_intensity": 9, "raman_active": false, "kinetic_energy": "O 75%", "motion": "shifts BO₃ groups"}, {"frequency_cm-1": 256, "symmetry": "B1u (∥ c)", "relative_intensity": 24, "raman_active": false, "kinetic_energy": "O 89%", "motion": "turns BO₃ groups"}, {"frequency_cm-1": 282, "symmetry": "B2u (∥ b)", "relative_intensity": 19, "raman_active": false, "kinetic_energy": "O 48%, Na 38%"}, {"frequency_cm-1": 283, "symmetry": "Au", "relative_intensity": null, "raman_active": false, "kinetic_energy": "O 100%"}, {"frequency_cm-1": 288, "symmetry": "B2g", "relative_intensity": null, "raman_active": true, "kinetic_energy": "O 89%"}, {"frequency_cm-1": 297, "symmetry": "B1u (∥ c)", "relative_intensity": 9, "raman_active": false, "kinetic_energy": "O 80%, Na 16%"}, {"frequency_cm-1": 301, "symmetry": "Ag", "relative_intensity": null, "raman_active": true, "kinetic_energy": "O 85%", "motion": "shifts BO₃ groups"}, {"frequency_cm-1": 303, "symmetry": "B3u (∥ a)", "relative_intensity": 0, "raman_active": false, "kinetic_energy": "O 98%"}, {"frequency_cm-1": 305, "symmetry": "B3g", "relative_intensity": null, "raman_active": true, "kinetic_energy": "O 83%", "motion": "shifts BO₃ groups"}, {"frequency_cm-1": 314, "symmetry": "B1g", "relative_intensity": null, "raman_active": true, "kinetic_energy": "O 90%"}, {"frequency_cm-1": 320, "symmetry": "B3g", "relative_intensity": null, "raman_active": true, "kinetic_energy": "O 91%"}, {"frequency_cm-1": 567, "symmetry": "B1u (∥ c)", "relative_intensity": 0, "raman_active": false, "kinetic_energy": "O 87%", "motion": "bends BO₃ groups"}, {"frequency_cm-1": 606, "symmetry": "B3g", "relative_intensity": null, "raman_active": true, "kinetic_energy": "O 89%", "motion": "bends BO₃ groups"}, {"frequency_cm-1": 617, "symmetry": "B2u (∥ b)", "relative_intensity": 0, "raman_active": false, "kinetic_energy": "O 95%", "motion": "stretches U–O"}, {"frequency_cm-1": 634, "symmetry": "Ag", "relative_intensity": null, "raman_active": true, "kinetic_energy": "O 90%", "motion": "bends BO₃ groups"}, {"frequency_cm-1": 652, "symmetry": "B3u (∥ a)", "relative_intensity": 61, "raman_active": false, "kinetic_energy": "O 63%, B 28%", "motion": "stretches U–O"}, {"frequency_cm-1": 656, "symmetry": "B1g", "relative_intensity": null, "raman_active": true, "kinetic_energy": "O 58%, B 34%", "motion": "stretches U–O"}, {"frequency_cm-1": 690, "symmetry": "Ag", "relative_intensity": null, "raman_active": true, "kinetic_energy": "O 99%", "motion": "stretches U–O"}, {"frequency_cm-1": 714, "symmetry": "B3u (∥ a)", "relative_intensity": 5, "raman_active": false, "kinetic_energy": "B 52%, O 45%", "motion": "bends BO₃ groups"}, {"frequency_cm-1": 717, "symmetry": "B2u (∥ b)", "relative_intensity": 0, "raman_active": false, "kinetic_energy": "O 90%"}, {"frequency_cm-1": 718, "symmetry": "B1g", "relative_intensity": null, "raman_active": true, "kinetic_energy": "O 49%, B 46%", "motion": "bends BO₃ groups"}, {"frequency_cm-1": 991, "symmetry": "B2u (∥ b)", "relative_intensity": 1, "raman_active": false, "kinetic_energy": "O 100%", "motion": "stretches B–O symmetrically"}, {"frequency_cm-1": 1001, "symmetry": "Ag", "relative_intensity": null, "raman_active": true, "kinetic_energy": "O 100%", "motion": "stretches B–O symmetrically"}, {"frequency_cm-1": 1218, "symmetry": "B1u (∥ c)", "relative_intensity": 83, "raman_active": false, "kinetic_energy": "B 75%, O 25%", "motion": "stretches B–O antisymmetrically"}, {"frequency_cm-1": 1247, "symmetry": "B3g", "relative_intensity": null, "raman_active": true, "kinetic_energy": "B 73%, O 27%", "motion": "stretches B–O antisymmetrically"}, {"frequency_cm-1": 1299, "symmetry": "Ag", "relative_intensity": null, "raman_active": true, "kinetic_energy": "B 75%, O 25%", "motion": "stretches B–O antisymmetrically"}, {"frequency_cm-1": 1317, "symmetry": "B2u (∥ b)", "relative_intensity": 100, "raman_active": false, "kinetic_energy": "B 73%, O 27%", "motion": "stretches B–O antisymmetrically"}]}, "structure": {"cell": {"a": 9.941, "b": 6.626, "c": 6.972}, "sites": [["Na", "8e", 0.1873, 0, 0], ["U", "4c", 0, 0.356, 0.25], ["B", "4c", 0, 0.802, 0.25], ["O", "4c", 0, 0.0074, 0.25], ["O", "8f", 0, 0.3075, 0.5826], ["O", "8g", 0.1924, 0.3424, 0.25]], "relaxed_in": "r²SCAN+U (U = 1 eV on uranium)", "starting_structure": "a calculated one from the Open Quantum Materials Database"}, "ground_state": {"method": "r²SCAN+U", "program": "dft", "energy_above_hull_meV_per_atom": 0, "magnetic_order": "antiferromagnetic"}, "notes_on_the_results": {"notes": ["The second strongest line, at 1218 cm⁻¹, is 83% as strong as the strongest, so a small error could make them change places.", "The Born charges, as means over directions and each element's atoms, are 1.13 for Na, 4.86 for U, 2.55 for B and −1.93 for O. A line's dipole needn't follow from the mean Born charges, since their principal values run from 1.02 to 3.64 for B and from −3.93 to −0.74 for O."]}, "run_times": {"this_property": ["r²SCAN+U finite-difference Γ-point phonons with their ground state (18 atoms, 60 k-points, spin-polarised): 28 min on 16 vCPUs (AMD EPYC).", "r²SCAN+U single point with Berry-phase polarisation, 22 runs (18 atoms, 5×5×5 k-mesh, spin-polarised): 43 s to 2.2 min each on 16 vCPUs (AMD EPYC), summing to 30 min.", "HSE06 single point (18 atoms, 3×3×3 k-mesh, spin-polarised): 1.7 min on 16 vCPUs (AMD EPYC).", "HSE06 DFPT permittivity and Born charges with their ground state (18 atoms, 3×3×3 k-mesh, spin-polarised): 10 min on 32 vCPUs (AMD EPYC).", "Together these used 21 vCPU-hours."]}}